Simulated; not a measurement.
{"formula": "Ca3Ag2Al4", "space_group": "C2/m", "property": "Bader charges", "method": {"name": "r²SCAN, with Bader's analysis of the density", "program": "our DFT code", "known_error": "In our tests on over 100 crystals, our DFT code's and VASP's mean charges of an element differed by 0.01 e in the median, and by about 0.3 e at most, in perchlorates, where our DFT code's match a calculation with all the electrons."}, "notes": ["Sites are numbered by element in the order of the structure's list, and are given only where an element's atoms differ by 0.05 e or more.", "A Bader charge is not an oxidation state: in a salt it's usually smaller, and in an alloy it also counts how the atoms share the space.", "Our own script averages the atoms' charges, and gives any maximum of the density on a bond between two like atoms of a non-metal or metalloid to those atoms.", "Electrons between the atoms, as in an electride, count as an atom's unless the density has a maximum there."], "values": {"mean_charges_e": {"Ca": 1.35, "Ag": -1.4, "Al": -0.31}, "charges_of_unlike_sites_e": {"Al1": -0.25, "Al2": -0.38}, "mean_basin_volumes_Å3": {"Ca": 14.4, "Ag": 31.5, "Al": 24.5}}, "structure": {"cell": {"a": 10.953, "b": 4.595, "c": 8.865, "beta": 113.8}, "sites": [["Ca", "2a", 0, 0, 0], ["Ca", "4i", 0.3163, 0, 0.3555], ["Ag", "4i", 0.412, 0, 0.7407], ["Al", "4i", 0.0126, 0, 0.3566], ["Al", "4i", 0.2568, 0, 0.9204]], "relaxed_in": "r²SCAN", "starting_structure": "a calculated one from the Alexandria database"}, "ground_state": {"method": "r²SCAN", "program": "our DFT code", "energy_above_hull_meV_per_atom": 42, "magnetic_order": "none"}, "run_times": {"this_property": ["Our DFT code, r²SCAN single point with Bader charges (9 atoms, 480 k-points): 12 s on 16 vCPUs (AMD EPYC)."]}}